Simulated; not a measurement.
{"material": "amorphous Tb₀.₈Sr₀.₂O₁.₄ on 4H-SiC", "family": "amorphous insulators on GaN and silicon carbide", "design": {"channel": "4H-SiC", "host": "Tb", "guest": "Sr", "share": 0.2, "nitrogen": 0}, "what": "one periodic stack of amorphous Tb₀.₈Sr₀.₂O₁.₄ and 4H-SiC(0001), with two interfaces", "formula": "Sr8Tb32C120H24O68Si120", "method": "Quenched from the melt with the learned potential PET-MAD, and partly relaxed in r²SCAN (our DFT code) with the channel's inner planes held. The barriers use this stack's line-up, HSE06 edges for the channel, and dielectric-dependent PBE0 edges for the vibrating glass. The channel is two mirrored halves, whose backs are capped with hydrogen and face each other across a gap.", "check_against_measurements": {"summary": "Barriers for holes were compared with 18 photoemission values from three groups, mostly of simple oxides on GaN. A change of insulator within one group's values was 0.63 eV off, against 1.03 eV for predicting no change, but among the metal oxides alone it was hardly better than predicting no change. Barriers for electrons failed the same check (1.6 eV off, no better than no change), and oxynitrides, the interface's own dipole and the other properties are unchecked.", "properties": {"barrier for holes": {"bar": "missed, with an error in a change of 0.63 eV, where 0.5 was allowed and predicting no change gives 1.03", "least_change_taken_as_resolved": "0.65 eV"}}, "failed": {"barrier for electrons": "an error in a change of 1.63 eV, against a bar of 0.50 and 1.60 for predicting no change"}}, "known_limit": "Against 12 measured cases on GaN and SiC, ten of this method's conduction edges were within about 0.8 eV, as often high as low. MgO's was about 3 eV too low, and that of an oxide of Al and Ti 1.5 eV too high. So a change in the barrier for electrons between insulators was no better than predicting none. Where our DFT code holds a lanthanide's 4f shell in the core, it uses pslibrary's PAW files with an added f projector. That projector was set by agreement with VASP, so a repeat in VASP isn't wholly independent.", "caveats": ["The learned potential treated Tb as Y. DFT has Tb with its 4f shell in the core, so the edges leave out any 4f levels.", "By our own rule, a cell is partly crystallised if its cations' strongest Bragg peak is over half a perfect crystal's. Glassy ones have 0.15 to 0.4 of it, and some lie between.", "The hybrid's gaps of these glasses can miss those of real films by about 2 eV either way. Silica's is 9.9 eV against a measured 8.9 (Afanas'ev and Stesmans, 2000), and MgO's barriers on GaN are 2.3 eV for holes and 0.1 for electrons, against a measured 1.2 and 2.8 (Supardan and colleagues, 2019)."], "quench_ps": 13.8, "partly_crystallised": false, "strongest_bragg_peak_of_the_cations": 0.268, "barriers_ev": {"electrons": 0.089, "holes": 1.944}, "r2scan_gap_at_one_k_point_ev": 1.74, "largest_force_left_ev_angstrom": 1.178, "structure_from_learned_potential": {"lattice_angstrom": [[9.228, 5.328, 0.0], [-9.228, 5.328, 0.0], [0.0, 0.0, 48.324]], "sites_fractional": [["Si", 0.9986, 0.4955, 0.5663], ["Si", 0.1665, 0.8341, 0.5675], ["Si", 0.0019, 0.0026, 0.5683], ["Si", 0.1668, 0.3326, 0.5677], ["Si", 0.3275, 0.662, 0.5669], ["Si", 0.3342, 0.1675, 0.5675], ["Si", 0.4971, 0.498, 0.5696], ["Si", 0.6667, 0.8328, 0.5692], ["Si", 0.4991, 0.9983, 0.558], ["Si", 0.6662, 0.3341, 0.5678], ["Si", 0.8368, 0.6716, 0.5695], ["Si", 0.8309, 0.1622, 0.5685], ["C", 0.1648, 0.6663, 0.5537], ["C", 0.3325, 0.0, 0.5534], ["C", 0.168, 0.1671, 0.5543], ["C", 0.3332, 0.4992, 0.5543], ["C", 0.4989, 0.8297, 0.5545], ["C", 0.5, 0.3346, 0.5546], ["C", 0.6656, 0.6658, 0.556], ["C", 0.8312, 0.9975, 0.5548], ["C", 0.6672, 0.1666, 0.5538], ["C", 0.8331, 0.5017, 0.5549], ["C", 0.0012, 0.8353, 0.5546], ["C", 0.9974, 0.328, 0.5541], ["Si", 0.1657, 0.6661, 0.515], ["Si", 0.3321, 0.0002, 0.514], ["Si", 0.1667, 0.167, 0.5154], ["Si", 0.3331, 0.4992, 0.5154], ["Si", 0.5002, 0.8317, 0.5144], ["Si", 0.5, 0.3346, 0.5155], ["Si", 0.6668, 0.6664, 0.5161], ["Si", 0.8334, 0.9994, 0.5157], ["Si", 0.668, 0.1678, 0.5143], ["Si", 0.8331, 0.5011, 0.5156], ["Si", 0.9995, 0.8332, 0.5156], ["Si", 0.9997, 0.3319, 0.5152], ["C", 0.1667, 0.5, 0.5021], ["C", 0.3333, 0.8333, 0.5021], ["C", 0.1667, 1.0, 0.5021], ["C", 0.3333, 0.3333, 0.5021], ["C", 0.5, 0.6667, 0.5021], ["C", 0.5, 0.1667, 0.5021], ["C", 0.6667, 0.5, 0.5021], ["C", 0.8333, 0.8333, 0.5021], ["C", 0.6667, 1.0, 0.5021], ["C", 0.8333, 0.3333, 0.5021], ["C", 0.0, 0.6667, 0.5021], ["C", 0.0, 0.1667, 0.5021], ["Si", 0.1667, 0.5, 0.4629], ["Si", 0.3333, 0.8333, 0.4629], ["Si", 0.1667, 1.0, 0.4629], ["Si", 0.3333, 0.3333, 0.4629], ["Si", 0.5, 0.6667, 0.4629], ["Si", 0.5, 0.1667, 0.4629], ["Si", 0.6667, 0.5, 0.4629], ["Si", 0.8333, 0.8333, 0.4629], ["Si", 0.6667, 1.0, 0.4629], ["Si", 0.8333, 0.3333, 0.4629], ["Si", 0.0, 0.6667, 0.4629], ["Si", 0.0, 0.1667, 0.4629], ["C", 0.1667, 0.6667, 0.4498], ["C", 0.3333, 0.0, 0.4498], ["C", 0.1667, 0.1667, 0.4498], ["C", 0.3333, 0.5, 0.4498], ["C", 0.5, 0.8333, 0.4498], ["C", 0.5, 0.3333, 0.4498], ["C", 0.6667, 0.6667, 0.4498], ["C", 0.8333, 0.0, 0.4498], ["C", 0.6667, 0.1667, 0.4498], ["C", 0.8333, 0.5, 0.4498], ["C", 0.0, 0.8333, 0.4498], ["C", 0.0, 0.3333, 0.4498], ["Si", 0.1667, 0.6667, 0.4108], ["Si", 0.3333, 0.0, 0.4108], ["Si", 0.1667, 0.1667, 0.4108], ["Si", 0.3333, 0.5, 0.4108], ["Si", 0.5, 0.8333, 0.4108], ["Si", 0.5, 0.3333, 0.4108], ["Si", 0.6667, 0.6667, 0.4108], ["Si", 0.8333, 0.0, 0.4108], ["Si", 0.6667, 0.1667, 0.4108], ["Si", 0.8333, 0.5, 0.4108], ["Si", 0.0, 0.8333, 0.4108], ["Si", 0.0, 0.3333, 0.4108], ["C", 1.0, 0.5, 0.3979], ["C", 0.1667, 0.8333, 0.3979], ["C", 0.0, 0.0, 0.3979], ["C", 0.1667, 0.3333, 0.3979], ["C", 0.3333, 0.6667, 0.3979], ["C", 0.3333, 0.1667, 0.3979], ["C", 0.5, 0.5, 0.3979], ["C", 0.6667, 0.8333, 0.3979], ["C", 0.5, 1.0, 0.3979], ["C", 0.6667, 0.3333, 0.3979], ["C", 0.8333, 0.6667, 0.3979], ["C", 0.8333, 0.1667, 0.3979], ["Si", 1.0, 0.5, 0.3587], ["Si", 0.1667, 0.8333, 0.3587], ["Si", 0.0, 0.0, 0.3587], ["Si", 0.1667, 0.3333, 0.3587], ["Si", 0.3333, 0.6667, 0.3587], ["Si", 0.3333, 0.1667, 0.3587], ["Si", 0.5, 0.5, 0.3587], ["Si", 0.6667, 0.8333, 0.3587], ["Si", 0.5, 1.0, 0.3587], ["Si", 0.6667, 0.3333, 0.3587], ["Si", 0.8333, 0.6667, 0.3587], ["Si", 0.8333, 0.1667, 0.3587], ["C", 0.1667, 0.6667, 0.3456], ["C", 0.3333, 0.0, 0.3456], ["C", 0.1667, 0.1667, 0.3456], ["C", 0.3333, 0.5, 0.3456], ["C", 0.5, 0.8333, 0.3456], ["C", 0.5, 0.3333, 0.3456], ["C", 0.6667, 0.6667, 0.3456], ["C", 0.8333, 0.0, 0.3456], ["C", 0.6667, 0.1667, 0.3456], ["C", 0.8333, 0.5, 0.3456], ["C", 0.0, 0.8333, 0.3456], ["C", 0.0, 0.3333, 0.3456], ["H", 0.1667, 0.6667, 0.3235], ["H", 0.3333, 0.0, 0.3235], ["H", 0.1667, 0.1667, 0.3235], ["H", 0.3333, 0.5, 0.3235], ["H", 0.5, 0.8333, 0.3235], ["H", 0.5, 0.3333, 0.3235], ["H", 0.6667, 0.6667, 0.3235], ["H", 0.8333, 0.0, 0.3235], ["H", 0.6667, 0.1667, 0.3235], ["H", 0.8333, 0.5, 0.3235], ["H", 0.0, 0.8333, 0.3235], ["H", 0.0, 0.3333, 0.3235], ["Si", 0.9967, 0.4972, 0.9969], ["Si", 0.169, 0.8373, 0.9976], ["Si", 0.9987, 0.9983, 0.9987], ["Si", 0.1719, 0.3342, 0.9988], ["Si", 0.3314, 0.664, 0.0096], ["Si", 0.3348, 0.1705, 0.998], ["Si", 0.5064, 0.5065, 0.0002], ["Si", 0.6651, 0.8343, 1.0], ["Si", 0.496, 0.0006, 0.0008], ["Si", 0.665, 0.331, 0.9985], ["Si", 0.836, 0.6676, 0.9996], ["Si", 0.8335, 0.1652, 0.9979], ["C", 0.1637, 0.666, 0.0116], ["C", 0.3315, 0.0024, 0.0127], ["C", 0.1664, 0.166, 0.0121], ["C", 0.3356, 0.4991, 0.0142], ["C", 0.4986, 0.8335, 0.014], ["C", 0.501, 0.3352, 0.0122], ["C", 0.671, 0.6711, 0.0133], ["C", 0.833, 0.0001, 0.0124], ["C", 0.667, 0.166, 0.0125], ["C", 0.8331, 0.4985, 0.0119], ["C", 0.0023, 0.8336, 0.0124], ["C", 0.002, 0.3341, 0.0111], ["Si", 0.1645, 0.6665, 0.0524], ["Si", 0.3325, 0.0013, 0.0517], ["Si", 0.1662, 0.166, 0.0514], ["Si", 0.3336, 0.4986, 0.0533], ["Si", 0.501, 0.8344, 0.0533], ["Si", 0.5004, 0.3332, 0.0515], ["Si", 0.6683, 0.6676, 0.0521], ["Si", 0.8339, 0.0003, 0.0516], ["Si", 0.6671, 0.1673, 0.0516], ["Si", 0.8329, 0.4991, 0.0514], ["Si", 0.0007, 0.834, 0.0515], ["Si", 0.9996, 0.3329, 0.051], ["C", 0.1667, 0.5, 0.065], ["C", 0.3333, 0.8333, 0.065], ["C", 0.1667, 1.0, 0.065], ["C", 0.3333, 0.3333, 0.065], ["C", 0.5, 0.6667, 0.065], ["C", 0.5, 0.1667, 0.065], ["C", 0.6667, 0.5, 0.065], ["C", 0.8333, 0.8333, 0.065], ["C", 0.6667, 1.0, 0.065], ["C", 0.8333, 0.3333, 0.065], ["C", 0.0, 0.6667, 0.065], ["C", 0.0, 0.1667, 0.065], ["Si", 0.1667, 0.5, 0.1042], ["Si", 0.3333, 0.8333, 0.1042], ["Si", 0.1667, 1.0, 0.1042], ["Si", 0.3333, 0.3333, 0.1042], ["Si", 0.5, 0.6667, 0.1042], ["Si", 0.5, 0.1667, 0.1042], ["Si", 0.6667, 0.5, 0.1042], ["Si", 0.8333, 0.8333, 0.1042], ["Si", 0.6667, 1.0, 0.1042], ["Si", 0.8333, 0.3333, 0.1042], ["Si", 0.0, 0.6667, 0.1042], ["Si", 0.0, 0.1667, 0.1042], ["C", 0.1667, 0.6667, 0.1173], ["C", 0.3333, 0.0, 0.1173], ["C", 0.1667, 0.1667, 0.1173], ["C", 0.3333, 0.5, 0.1173], ["C", 0.5, 0.8333, 0.1173], ["C", 0.5, 0.3333, 0.1173], ["C", 0.6667, 0.6667, 0.1173], ["C", 0.8333, 0.0, 0.1173], ["C", 0.6667, 0.1667, 0.1173], ["C", 0.8333, 0.5, 0.1173], ["C", 0.0, 0.8333, 0.1173], ["C", 0.0, 0.3333, 0.1173], ["Si", 0.1667, 0.6667, 0.1563], ["Si", 0.3333, 0.0, 0.1563], ["Si", 0.1667, 0.1667, 0.1563], ["Si", 0.3333, 0.5, 0.1563], ["Si", 0.5, 0.8333, 0.1563], ["Si", 0.5, 0.3333, 0.1563], ["Si", 0.6667, 0.6667, 0.1563], ["Si", 0.8333, 0.0, 0.1563], ["Si", 0.6667, 0.1667, 0.1563], ["Si", 0.8333, 0.5, 0.1563], ["Si", 0.0, 0.8333, 0.1563], ["Si", 0.0, 0.3333, 0.1563], ["C", 1.0, 0.5, 0.1692], ["C", 0.1667, 0.8333, 0.1692], ["C", 0.0, 0.0, 0.1692], ["C", 0.1667, 0.3333, 0.1692], ["C", 0.3333, 0.6667, 0.1692], ["C", 0.3333, 0.1667, 0.1692], ["C", 0.5, 0.5, 0.1692], ["C", 0.6667, 0.8333, 0.1692], ["C", 0.5, 1.0, 0.1692], ["C", 0.6667, 0.3333, 0.1692], ["C", 0.8333, 0.6667, 0.1692], ["C", 0.8333, 0.1667, 0.1692], ["Si", 1.0, 0.5, 0.2084], ["Si", 0.1667, 0.8333, 0.2084], ["Si", 0.0, 0.0, 0.2084], ["Si", 0.1667, 0.3333, 0.2084], ["Si", 0.3333, 0.6667, 0.2084], ["Si", 0.3333, 0.1667, 0.2084], ["Si", 0.5, 0.5, 0.2084], ["Si", 0.6667, 0.8333, 0.2084], ["Si", 0.5, 1.0, 0.2084], ["Si", 0.6667, 0.3333, 0.2084], ["Si", 0.8333, 0.6667, 0.2084], ["Si", 0.8333, 0.1667, 0.2084], ["C", 0.1667, 0.6667, 0.2215], ["C", 0.3333, 0.0, 0.2215], ["C", 0.1667, 0.1667, 0.2215], ["C", 0.3333, 0.5, 0.2215], ["C", 0.5, 0.8333, 0.2215], ["C", 0.5, 0.3333, 0.2215], ["C", 0.6667, 0.6667, 0.2215], ["C", 0.8333, 0.0, 0.2215], ["C", 0.6667, 0.1667, 0.2215], ["C", 0.8333, 0.5, 0.2215], ["C", 0.0, 0.8333, 0.2215], ["C", 0.0, 0.3333, 0.2215], ["H", 0.1667, 0.6667, 0.2436], ["H", 0.3333, 0.0, 0.2436], ["H", 0.1667, 0.1667, 0.2436], ["H", 0.3333, 0.5, 0.2436], ["H", 0.5, 0.8333, 0.2436], ["H", 0.5, 0.3333, 0.2436], ["H", 0.6667, 0.6667, 0.2436], ["H", 0.8333, 0.0, 0.2436], ["H", 0.6667, 0.1667, 0.2436], ["H", 0.8333, 0.5, 0.2436], ["H", 0.0, 0.8333, 0.2436], ["H", 0.0, 0.3333, 0.2436], ["O", 0.6734, 0.624, 0.7935], ["Tb", 0.3719, 0.6045, 0.7437], ["Tb", 0.0447, 0.7837, 0.8767], ["O", 0.6622, 0.3226, 0.9644], ["O", 0.4905, 0.8425, 0.7146], ["O", 0.6555, 0.8304, 0.6033], ["O", 0.1362, 0.7985, 0.7046], ["O", 0.0704, 0.3479, 0.8749], ["Tb", 0.5614, 0.1931, 0.8098], ["Tb", 0.0081, 0.1033, 0.8796], ["O", 0.6682, 0.6848, 0.6534], ["O", 0.1698, 0.139, 0.7217], ["O", 0.6639, 0.3192, 0.6007], ["Tb", 0.3504, 0.181, 0.8749], ["Tb", 0.8082, 0.4926, 0.9349], ["Tb", 0.4012, 0.3865, 0.9339], ["O", 0.4826, 0.7515, 0.8486], ["Tb", 0.9918, 0.3044, 0.6293], ["O", 0.408, 0.2699, 0.7947], ["O", 0.1152, 0.2371, 0.6562], ["O", 0.1706, 0.334, 0.6015], ["Tb", 0.2095, 0.3322, 0.6972], ["O", 0.2063, 0.2026, 0.9085], ["O", 0.3859, 0.4794, 0.6653], ["Tb", 0.695, 0.9258, 0.8291], ["O", 0.5315, 0.322, 0.9027], ["O", 0.646, 0.8338, 0.9666], ["O", 0.8128, 0.2963, 0.9132], ["O", 0.4527, 0.0853, 0.8493], ["O", 0.176, 0.8393, 0.9642], ["Sr", 0.9804, 0.519, 0.6985], ["O", 0.2064, 0.7053, 0.8637], ["Tb", 0.8417, 0.8682, 0.631], ["O", 0.3264, 0.5371, 0.9147], ["O", 0.9921, 0.4858, 0.6522], ["O", 0.7345, 0.482, 0.691], ["Tb", 0.7648, 0.8182, 0.7632], ["Sr", 0.3989, 0.7507, 0.9451], ["O", 0.0595, 0.7301, 0.7978], ["O", 0.3231, 0.7666, 0.7604], ["O", 0.8308, 0.1621, 0.9642], ["O", 0.5412, 0.9315, 0.912], ["Tb", 0.1525, 0.6699, 0.6263], ["Sr", 0.0485, 0.3474, 0.9328], ["O", 0.2036, 0.3519, 0.9661], ["Tb", 0.3189, 0.2926, 0.6327], ["O", 0.3257, 0.6633, 0.6004], ["Tb", 0.6654, 0.5274, 0.877], ["Tb", 0.6172, 0.2433, 0.6902], ["O", 0.1832, 0.8454, 0.6007], ["O", 0.7442, 0.0059, 0.7451], ["O", 0.2852, 0.0042, 0.7694], ["Tb", 0.4183, 0.9023, 0.8752], ["Tb", 0.5875, 0.5656, 0.6947], ["O", 0.4842, 0.4915, 0.6038], ["Tb", 0.3783, 0.2117, 0.7471], ["Sr", 0.7262, 0.4905, 0.6361], ["O", 0.6398, 0.2232, 0.7663], ["Tb", 0.7918, 0.8079, 0.9392], ["O", 0.8167, 0.1563, 0.6021], ["Tb", 0.3665, 0.8888, 0.689], ["Sr", 0.5119, 0.0898, 0.6231], ["O", 0.3355, 0.1776, 0.964], ["Tb", 0.4593, 0.4792, 0.8101], ["Tb", 0.1711, 0.0052, 0.9363], ["O", 0.3325, 0.5426, 0.7879], ["O", 0.6769, 0.6073, 0.9168], ["Tb", 0.8585, 0.3291, 0.87], ["O", 0.1544, 0.4657, 0.7232], ["O", 0.8444, 0.6877, 0.6033], ["O", 0.4087, 0.4094, 0.7233], ["O", 0.4908, 0.2578, 0.6542], ["O", 0.9536, 0.8337, 0.7448], ["O", 0.0068, 0.4872, 0.5995], ["Tb", 0.294, 0.5377, 0.8723], ["O", 0.4856, 0.9849, 0.9678], ["O", 0.9933, 0.5017, 0.963], ["Tb", 0.5203, 0.9854, 0.7547], ["O", 0.8082, 0.0963, 0.8591], ["O", 0.8426, 0.7112, 0.8503], ["O", 0.8148, 0.2367, 0.7054], ["O", 0.8883, 0.5546, 0.8905], ["Tb", 0.1385, 0.7959, 0.7552], ["Tb", 0.644, 0.1251, 0.9381], ["O", 0.9906, 0.9846, 0.9648], ["O", 0.5099, 0.5253, 0.9674], ["O", 0.4489, 0.0952, 0.7182], ["O", 0.6112, 0.693, 0.7308], ["O", 0.2612, 0.9562, 0.8978], ["O", 0.3401, 0.7563, 0.6528], ["O", 0.8632, 0.9522, 0.8008], ["O", 0.8748, 0.9429, 0.6774], ["O", 0.9986, 0.0078, 0.6015], ["O", 0.4308, 0.4321, 0.856], ["Sr", 0.3055, 0.7393, 0.8108], ["O", 0.8372, 0.6673, 0.9656], ["Tb", 0.0299, 0.9325, 0.7053], ["Tb", 0.8421, 0.6041, 0.8137], ["Tb", 0.7208, 0.9949, 0.6988], ["O", 0.7425, 0.3843, 0.8337], ["O", 0.5871, 0.0446, 0.6688], ["O", 0.5594, 0.9766, 0.8019], ["Tb", 0.4707, 0.6598, 0.634], ["Sr", 0.8799, 0.2543, 0.7529], ["Sr", 0.1138, 0.0103, 0.8052], ["O", 0.9643, 0.9055, 0.9066], ["O", 0.1276, 0.0435, 0.8537], ["O", 0.3393, 0.1583, 0.6007]]}, "structure_after_r2scan": {"lattice_angstrom": [[9.228, 5.328, 0.0], [-9.228, 5.328, 0.0], [0.0, 0.0, 48.324]], "sites_fractional": [["Si", 0.9972, 0.4938, 0.5665], ["Si", 0.1672, 0.8338, 0.5678], ["Si", 0.0033, 0.0025, 0.5683], ["Si", 0.1663, 0.3324, 0.5676], ["Si", 0.327, 0.6616, 0.5671], ["Si", 0.3338, 0.1666, 0.567], ["Si", 0.4972, 0.497, 0.5696], ["Si", 0.6656, 0.8313, 0.5691], ["Si", 0.499, 0.9977, 0.5574], ["Si", 0.6649, 0.3316, 0.5682], ["Si", 0.8366, 0.6706, 0.5698], ["Si", 0.8299, 0.1596, 0.5686], ["C", 0.164, 0.6651, 0.554], ["C", 0.3324, 0.999, 0.5532], ["C", 0.1679, 0.1673, 0.5541], ["C", 0.3332, 0.4991, 0.5546], ["C", 0.4983, 0.8291, 0.5545], ["C", 0.5001, 0.334, 0.5546], ["C", 0.6655, 0.6648, 0.5562], ["C", 0.8313, 0.9959, 0.555], ["C", 0.6672, 0.1656, 0.5538], ["C", 0.832, 0.5002, 0.5553], ["C", 0.0014, 0.8344, 0.5549], ["C", 0.9967, 0.327, 0.5542], ["Si", 0.1653, 0.6657, 0.5152], ["Si", 0.332, 0.9999, 0.5139], ["Si", 0.1668, 0.1672, 0.5154], ["Si", 0.3331, 0.4991, 0.5155], ["Si", 0.5, 0.8315, 0.5143], ["Si", 0.5001, 0.3347, 0.5156], ["Si", 0.667, 0.6662, 0.5163], ["Si", 0.8335, 0.9991, 0.5158], ["Si", 0.6679, 0.1676, 0.5142], ["Si", 0.8328, 0.5009, 0.5159], ["Si", 0.9996, 0.8329, 0.5158], ["Si", 0.9996, 0.3315, 0.5154], ["C", 0.1667, 0.5, 0.5021], ["C", 0.3333, 0.8333, 0.5021], ["C", 0.1667, 1.0, 0.5021], ["C", 0.3333, 0.3333, 0.5021], ["C", 0.5, 0.6667, 0.5021], ["C", 0.5, 0.1667, 0.5021], ["C", 0.6667, 0.5, 0.5021], ["C", 0.8333, 0.8333, 0.5021], ["C", 0.6667, 1.0, 0.5021], ["C", 0.8333, 0.3333, 0.5021], ["C", 0.0, 0.6667, 0.5021], ["C", 0.0, 0.1667, 0.5021], ["Si", 0.1667, 0.5, 0.4629], ["Si", 0.3333, 0.8333, 0.4629], ["Si", 0.1667, 1.0, 0.4629], ["Si", 0.3333, 0.3333, 0.4629], ["Si", 0.5, 0.6667, 0.4629], ["Si", 0.5, 0.1667, 0.4629], ["Si", 0.6667, 0.5, 0.4629], ["Si", 0.8333, 0.8333, 0.4629], ["Si", 0.6667, 1.0, 0.4629], ["Si", 0.8333, 0.3333, 0.4629], ["Si", 0.0, 0.6667, 0.4629], ["Si", 0.0, 0.1667, 0.4629], ["C", 0.1667, 0.6667, 0.4498], ["C", 0.3333, 0.0, 0.4498], ["C", 0.1667, 0.1667, 0.4498], ["C", 0.3333, 0.5, 0.4498], ["C", 0.5, 0.8333, 0.4498], ["C", 0.5, 0.3333, 0.4498], ["C", 0.6667, 0.6667, 0.4498], ["C", 0.8333, 0.0, 0.4498], ["C", 0.6667, 0.1667, 0.4498], ["C", 0.8333, 0.5, 0.4498], ["C", 0.0, 0.8333, 0.4498], ["C", 0.0, 0.3333, 0.4498], ["Si", 0.1667, 0.6667, 0.4108], ["Si", 0.3333, 0.0, 0.4108], ["Si", 0.1667, 0.1667, 0.4108], ["Si", 0.3333, 0.5, 0.4108], ["Si", 0.5, 0.8333, 0.4108], ["Si", 0.5, 0.3333, 0.4108], ["Si", 0.6667, 0.6667, 0.4108], ["Si", 0.8333, 0.0, 0.4108], ["Si", 0.6667, 0.1667, 0.4108], ["Si", 0.8333, 0.5, 0.4108], ["Si", 0.0, 0.8333, 0.4108], ["Si", 0.0, 0.3333, 0.4108], ["C", 1.0, 0.5, 0.3979], ["C", 0.1667, 0.8333, 0.3979], ["C", 0.0, 0.0, 0.3979], ["C", 0.1667, 0.3333, 0.3979], ["C", 0.3333, 0.6667, 0.3979], ["C", 0.3333, 0.1667, 0.3979], ["C", 0.5, 0.5, 0.3979], ["C", 0.6667, 0.8333, 0.3979], ["C", 0.5, 1.0, 0.3979], ["C", 0.6667, 0.3333, 0.3979], ["C", 0.8333, 0.6667, 0.3979], ["C", 0.8333, 0.1667, 0.3979], ["Si", 1.0, 0.5, 0.3587], ["Si", 0.1667, 0.8333, 0.3587], ["Si", 0.0, 0.0, 0.3587], ["Si", 0.1667, 0.3333, 0.3587], ["Si", 0.3333, 0.6667, 0.3587], ["Si", 0.3333, 0.1667, 0.3587], ["Si", 0.5, 0.5, 0.3587], ["Si", 0.6667, 0.8333, 0.3587], ["Si", 0.5, 1.0, 0.3587], ["Si", 0.6667, 0.3333, 0.3587], ["Si", 0.8333, 0.6667, 0.3587], ["Si", 0.8333, 0.1667, 0.3587], ["C", 0.1667, 0.6667, 0.3456], ["C", 0.3333, 0.0, 0.3456], ["C", 0.1667, 0.1667, 0.3456], ["C", 0.3333, 0.5, 0.3456], ["C", 0.5, 0.8333, 0.3456], ["C", 0.5, 0.3333, 0.3456], ["C", 0.6667, 0.6667, 0.3456], ["C", 0.8333, 0.0, 0.3456], ["C", 0.6667, 0.1667, 0.3456], ["C", 0.8333, 0.5, 0.3456], ["C", 0.0, 0.8333, 0.3456], ["C", 0.0, 0.3333, 0.3456], ["H", 0.1667, 0.6667, 0.3235], ["H", 0.3333, 0.0, 0.3235], ["H", 0.1667, 0.1667, 0.3235], ["H", 0.3333, 0.5, 0.3235], ["H", 0.5, 0.8333, 0.3235], ["H", 0.5, 0.3333, 0.3235], ["H", 0.6667, 0.6667, 0.3235], ["H", 0.8333, 0.0, 0.3235], ["H", 0.6667, 0.1667, 0.3235], ["H", 0.8333, 0.5, 0.3235], ["H", 0.0, 0.8333, 0.3235], ["H", 0.0, 0.3333, 0.3235], ["Si", 0.9957, 0.4973, 0.9971], ["Si", 0.1672, 0.8373, 0.9979], ["Si", 0.996, 0.9973, 0.9987], ["Si", 0.1698, 0.3342, 0.9989], ["Si", 0.33, 0.6639, 0.0098], ["Si", 0.3326, 0.1701, 0.998], ["Si", 0.5042, 0.5067, 0.0003], ["Si", 0.6632, 0.8341, 0.0003], ["Si", 0.494, 0.0004, 0.001], ["Si", 0.6631, 0.3314, 0.9986], ["Si", 0.8343, 0.6677, 0.9998], ["Si", 0.8317, 0.165, 0.998], ["C", 0.1628, 0.6661, 0.0116], ["C", 0.3301, 0.0027, 0.0128], ["C", 0.1643, 0.1654, 0.0119], ["C", 0.3337, 0.499, 0.0143], ["C", 0.497, 0.8335, 0.0141], ["C", 0.4991, 0.3353, 0.0121], ["C", 0.6695, 0.6708, 0.0134], ["C", 0.8313, 0.0, 0.0124], ["C", 0.6656, 0.1663, 0.0124], ["C", 0.8318, 0.4987, 0.0119], ["C", 0.0005, 0.8334, 0.0125], ["C", 0.0002, 0.3336, 0.0111], ["Si", 0.1646, 0.6664, 0.0524], ["Si", 0.3322, 0.0014, 0.0517], ["Si", 0.1657, 0.1656, 0.0512], ["Si", 0.3333, 0.4986, 0.0533], ["Si", 0.5007, 0.8341, 0.0534], ["Si", 0.5001, 0.3333, 0.0514], ["Si", 0.6681, 0.6676, 0.052], ["Si", 0.8338, 0.0002, 0.0515], ["Si", 0.6668, 0.1673, 0.0515], ["Si", 0.8326, 0.4989, 0.0513], ["Si", 0.0005, 0.8341, 0.0515], ["Si", 0.9992, 0.3327, 0.0509], ["C", 0.1667, 0.5, 0.065], ["C", 0.3333, 0.8333, 0.065], ["C", 0.1667, 1.0, 0.065], ["C", 0.3333, 0.3333, 0.065], ["C", 0.5, 0.6667, 0.065], ["C", 0.5, 0.1667, 0.065], ["C", 0.6667, 0.5, 0.065], ["C", 0.8333, 0.8333, 0.065], ["C", 0.6667, 1.0, 0.065], ["C", 0.8333, 0.3333, 0.065], ["C", 0.0, 0.6667, 0.065], ["C", 0.0, 0.1667, 0.065], ["Si", 0.1667, 0.5, 0.1042], ["Si", 0.3333, 0.8333, 0.1042], ["Si", 0.1667, 1.0, 0.1042], ["Si", 0.3333, 0.3333, 0.1042], ["Si", 0.5, 0.6667, 0.1042], ["Si", 0.5, 0.1667, 0.1042], ["Si", 0.6667, 0.5, 0.1042], ["Si", 0.8333, 0.8333, 0.1042], ["Si", 0.6667, 1.0, 0.1042], ["Si", 0.8333, 0.3333, 0.1042], ["Si", 0.0, 0.6667, 0.1042], ["Si", 0.0, 0.1667, 0.1042], ["C", 0.1667, 0.6667, 0.1173], ["C", 0.3333, 0.0, 0.1173], ["C", 0.1667, 0.1667, 0.1173], ["C", 0.3333, 0.5, 0.1173], ["C", 0.5, 0.8333, 0.1173], ["C", 0.5, 0.3333, 0.1173], ["C", 0.6667, 0.6667, 0.1173], ["C", 0.8333, 0.0, 0.1173], ["C", 0.6667, 0.1667, 0.1173], ["C", 0.8333, 0.5, 0.1173], ["C", 0.0, 0.8333, 0.1173], ["C", 0.0, 0.3333, 0.1173], ["Si", 0.1667, 0.6667, 0.1563], ["Si", 0.3333, 0.0, 0.1563], ["Si", 0.1667, 0.1667, 0.1563], ["Si", 0.3333, 0.5, 0.1563], ["Si", 0.5, 0.8333, 0.1563], ["Si", 0.5, 0.3333, 0.1563], ["Si", 0.6667, 0.6667, 0.1563], ["Si", 0.8333, 0.0, 0.1563], ["Si", 0.6667, 0.1667, 0.1563], ["Si", 0.8333, 0.5, 0.1563], ["Si", 0.0, 0.8333, 0.1563], ["Si", 0.0, 0.3333, 0.1563], ["C", 1.0, 0.5, 0.1692], ["C", 0.1667, 0.8333, 0.1692], ["C", 0.0, 0.0, 0.1692], ["C", 0.1667, 0.3333, 0.1692], ["C", 0.3333, 0.6667, 0.1692], ["C", 0.3333, 0.1667, 0.1692], ["C", 0.5, 0.5, 0.1692], ["C", 0.6667, 0.8333, 0.1692], ["C", 0.5, 1.0, 0.1692], ["C", 0.6667, 0.3333, 0.1692], ["C", 0.8333, 0.6667, 0.1692], ["C", 0.8333, 0.1667, 0.1692], ["Si", 1.0, 0.5, 0.2084], ["Si", 0.1667, 0.8333, 0.2084], ["Si", 0.0, 0.0, 0.2084], ["Si", 0.1667, 0.3333, 0.2084], ["Si", 0.3333, 0.6667, 0.2084], ["Si", 0.3333, 0.1667, 0.2084], ["Si", 0.5, 0.5, 0.2084], ["Si", 0.6667, 0.8333, 0.2084], ["Si", 0.5, 1.0, 0.2084], ["Si", 0.6667, 0.3333, 0.2084], ["Si", 0.8333, 0.6667, 0.2084], ["Si", 0.8333, 0.1667, 0.2084], ["C", 0.1667, 0.6667, 0.2215], ["C", 0.3333, 0.0, 0.2215], ["C", 0.1667, 0.1667, 0.2215], ["C", 0.3333, 0.5, 0.2215], ["C", 0.5, 0.8333, 0.2215], ["C", 0.5, 0.3333, 0.2215], ["C", 0.6667, 0.6667, 0.2215], ["C", 0.8333, 0.0, 0.2215], ["C", 0.6667, 0.1667, 0.2215], ["C", 0.8333, 0.5, 0.2215], ["C", 0.0, 0.8333, 0.2215], ["C", 0.0, 0.3333, 0.2215], ["H", 0.1667, 0.6667, 0.2436], ["H", 0.3333, 0.0, 0.2436], ["H", 0.1667, 0.1667, 0.2436], ["H", 0.3333, 0.5, 0.2436], ["H", 0.5, 0.8333, 0.2436], ["H", 0.5, 0.3333, 0.2436], ["H", 0.6667, 0.6667, 0.2436], ["H", 0.8333, 0.0, 0.2436], ["H", 0.6667, 0.1667, 0.2436], ["H", 0.8333, 0.5, 0.2436], ["H", 0.0, 0.8333, 0.2436], ["H", 0.0, 0.3333, 0.2436], ["O", 0.6609, 0.6466, 0.7916], ["Tb", 0.3297, 0.587, 0.7466], ["Tb", 0.0325, 0.7861, 0.8749], ["O", 0.6595, 0.3236, 0.9645], ["O", 0.4763, 0.7945, 0.7175], ["O", 0.6511, 0.8278, 0.6033], ["O", 0.109, 0.7892, 0.7096], ["O", 0.0581, 0.3467, 0.8749], ["Tb", 0.53, 0.1886, 0.8085], ["Tb", 0.9939, 0.1012, 0.8797], ["O", 0.6703, 0.6918, 0.6548], ["O", 0.1883, 0.1449, 0.7183], ["O", 0.6591, 0.3108, 0.601], ["Tb", 0.3373, 0.1808, 0.8742], ["Tb", 0.8089, 0.4941, 0.9352], ["Tb", 0.3999, 0.387, 0.934], ["O", 0.4694, 0.7445, 0.8475], ["Tb", 0.9875, 0.3012, 0.6294], ["O", 0.3917, 0.2895, 0.7944], ["O", 0.1209, 0.247, 0.6563], ["O", 0.1699, 0.3361, 0.6015], ["Tb", 0.2149, 0.3373, 0.6963], ["O", 0.1941, 0.2012, 0.9087], ["O", 0.3962, 0.4734, 0.6662], ["Tb", 0.6837, 0.9307, 0.8298], ["O", 0.5227, 0.3122, 0.9021], ["O", 0.6421, 0.8346, 0.9669], ["O", 0.8115, 0.2991, 0.9132], ["O", 0.4322, 0.0772, 0.8483], ["O", 0.172, 0.8386, 0.9644], ["Sr", 0.9529, 0.5001, 0.6992], ["O", 0.1964, 0.7041, 0.8642], ["Tb", 0.8418, 0.8754, 0.6304], ["O", 0.3202, 0.5364, 0.9149], ["O", 0.9897, 0.4802, 0.6535], ["O", 0.7096, 0.4614, 0.6923], ["Tb", 0.7741, 0.8502, 0.7638], ["Sr", 0.3938, 0.7485, 0.9458], ["O", 0.0386, 0.7077, 0.7966], ["O", 0.3124, 0.7724, 0.7616], ["O", 0.8276, 0.1625, 0.9642], ["O", 0.5305, 0.9288, 0.9123], ["Tb", 0.1469, 0.6643, 0.6263], ["Sr", 0.0458, 0.3449, 0.9329], ["O", 0.2019, 0.3536, 0.9663], ["Tb", 0.3137, 0.2868, 0.6319], ["O", 0.3254, 0.6648, 0.6008], ["Tb", 0.6538, 0.5214, 0.8765], ["Tb", 0.5905, 0.2175, 0.6891], ["O", 0.1885, 0.8473, 0.6011], ["O", 0.7348, 0.0204, 0.7452], ["O", 0.3095, 0.026, 0.776], ["Tb", 0.4073, 0.9015, 0.8754], ["Tb", 0.5983, 0.5833, 0.6964], ["O", 0.4862, 0.4894, 0.6041], ["Tb", 0.3895, 0.2238, 0.7475], ["Sr", 0.7098, 0.4836, 0.6355], ["O", 0.6157, 0.2351, 0.7641], ["Tb", 0.7824, 0.8017, 0.9394], ["O", 0.8135, 0.1491, 0.6021], ["Tb", 0.3468, 0.8528, 0.6927], ["Sr", 0.4967, 0.075, 0.6221], ["O", 0.3324, 0.1769, 0.9639], ["Tb", 0.452, 0.4991, 0.8117], ["Tb", 0.1646, 0.0035, 0.9364], ["O", 0.3018, 0.5379, 0.7914], ["O", 0.6629, 0.5961, 0.9175], ["Tb", 0.8471, 0.3317, 0.8699], ["O", 0.1267, 0.4475, 0.7253], ["O", 0.8436, 0.6856, 0.6038], ["O", 0.4159, 0.4425, 0.728], ["O", 0.4766, 0.2378, 0.6528], ["O", 0.9936, 0.9143, 0.7545], ["O", 0.0031, 0.4833, 0.5999], ["Tb", 0.2815, 0.5358, 0.8724], ["O", 0.4813, 0.9833, 0.968], ["O", 0.9926, 0.5016, 0.9632], ["Tb", 0.5145, 0.9873, 0.7558], ["O", 0.7901, 0.0964, 0.8611], ["O", 0.825, 0.7116, 0.8495], ["O", 0.7963, 0.2246, 0.7018], ["O", 0.8793, 0.5563, 0.8896], ["Tb", 0.14, 0.8232, 0.7581], ["Tb", 0.6394, 0.1256, 0.9384], ["O", 0.985, 0.9819, 0.9648], ["O", 0.5071, 0.5276, 0.9676], ["O", 0.431, 0.069, 0.7197], ["O", 0.7445, 0.7853, 0.7187], ["O", 0.2494, 0.9555, 0.8967], ["O", 0.3219, 0.7265, 0.6558], ["O", 0.8599, 0.9788, 0.8024], ["O", 0.8882, 0.9714, 0.6738], ["O", 0.007, 0.0121, 0.6015], ["O", 0.4172, 0.43, 0.8569], ["Sr", 0.2899, 0.745, 0.8119], ["O", 0.8343, 0.6674, 0.9657], ["Tb", 0.0041, 0.9289, 0.7081], ["Tb", 0.8211, 0.606, 0.8122], ["Tb", 0.7117, 0.974, 0.6981], ["O", 0.7127, 0.3887, 0.8341], ["O", 0.5551, 0.0092, 0.6708], ["O", 0.5537, 0.9847, 0.8021], ["Tb", 0.4684, 0.6538, 0.6343], ["Sr", 0.8668, 0.2756, 0.7471], ["Sr", 0.1165, 0.0688, 0.8021], ["O", 0.9545, 0.9021, 0.906], ["O", 0.1139, 0.0491, 0.8523], ["O", 0.3377, 0.1542, 0.6]]}, "definitions": "The barrier for holes is the channel's valence edge less the insulator's, and that for electrons is the insulator's conduction edge less the channel's. By our own rule, the glass's valence edge passes over one filled level for every 20 anions, which in oxides usually puts it 0.2 to 0.7 eV under the highest, and with nitrogen can put it further. Its conduction edge passes over up to as many empty levels that are spread over fewer than ten atoms.", "run_times": ["r²SCAN and HSE06 on the channel's crystal in our DFT code (8 atoms): 8 s on 16 vCPUs (Intel Xeon).", "melt, quench and vibrations of the glass with PET-MAD, 6 runs (96 atoms): 1,608 to 1,834 s each on 4 vCPUs (AMD EPYC).", "r²SCAN relaxation of the glass in our DFT code, 6 runs (96 atoms): 208 to 1,047 s each on 16 vCPUs (Intel Xeon).", "levels of the glass in our DFT code, once with HSE06 and twice with dielectric-dependent PBE0, 6 runs (96 atoms): 260 to 609 s each on 16 vCPUs (Intel Xeon).", "melt and quench of the insulator on the channel with PET-MAD, 10 runs (276 atoms): 628 to 2,220 s each on 16 vCPUs (AMD EPYC, Intel Xeon).", "r²SCAN relaxation of the stack in our DFT code, 10 runs (372 atoms): 329 to 568 s each on 16 vCPUs (Intel Xeon)."]}